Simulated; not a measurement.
{"series": "A free film of ZrO2 with faces that come from the fluorite cube's {110}, 5 layers of cations thick, at its crystal's own lattice, bare", "what_changes": "the phase and its face", "about": "These values are gathered from the members' own records, and the series may have further members that aren't given here. A pair of members is compared in the methods that have both. The methods disagree on it if two put it in opposite orders, each by more than any stated margin, and it's otherwise too close to tell if one is within that margin. Signs are counted likewise. A percentage is null where the mean size is within the margin. Agreement between methods doesn't show that they're right.", "quantities": [{"quantity": "the mean surface energy of its two faces, in J/m²", "methods_and_checks": ["Single points, in VASP unless another code is named, on r²SCAN+rVV10 structures that the learned potential PET-MAD searched, at 0 K with static nuclei. One-shot HSE06 is HSE06's energy and levels on r²SCAN+rVV10's orbitals, without self-consistency. r²SCAN+rVV10's bare surface energies, as means over Wulff shapes, against 17 measured on oxides, nearly all by calorimetry on powders: 28% off on average (our mark is 25%), and 7 are too large in size; the changes between them are 79% off (mark 50%), and 37 of 49 go the right way. This missed our marks. The measurements disagree too: monoclinic ZrO2 has 3.45 J/m² by its heat of solution (Radha et al., 2009), and 1.93 by that of adsorbing water (Drazin and Castro, 2015). r²SCAN+rVV10's shifts of the outer atoms, against 18 from diffraction on TiO2, Al2O3, MgO and ZnO: 64% off on average (our mark is 40%), and 12 are too large in size; 16 of 18 have the right sign. This missed our marks. A search with twice the effort, from another seed, found a lower form, by over 0.02 J/m², in 0 of 40 bare films that keep their phase. The largest gain was 0.00 J/m², or 0% of their mean surface energy. The records give the forms so found, but a film with no such start may have missed as much."], "members": [{"member": "antipolar orthorhombic (Pbca), (011)", "note": "It was cut through a plane of cations, which left at least one face grooved or stepped, with its outer plane only partly filled. Its layers here are equal groups of cations in order of their heights as cut, and one may span two planes.", "r²SCAN+rVV10": 1.797, "r²SCAN": 1.538, "PBEsol": 1.447, "LDA": 1.708, "one-shot HSE06": 1.408}, {"member": "antipolar orthorhombic (Pbca), (201)", "note": "A film that we count as having left this phase is 0.03 J/m² lower in r²SCAN+rVV10.", "r²SCAN+rVV10": 1.779, "r²SCAN": 1.542, "PBEsol": 1.446, "LDA": 1.688, "one-shot HSE06": 1.445}, {"member": "antipolar orthorhombic (Pbca), (210)", "note": "A film that we count as having left this phase is 0.09 J/m² lower in r²SCAN+rVV10. It was cut through a plane of cations, which left at least one face grooved or stepped, with its outer plane only partly filled. Its layers here are equal groups of cations in order of their heights as cut, and one may span two planes.", "r²SCAN+rVV10": 1.95, "r²SCAN": 1.696, "PBEsol": 1.576, "LDA": 1.821, "one-shot HSE06": 1.553}, {"member": "cubic (Fm-3m), (110)", "note": "It keeps its phase only while its symmetry is held.", "r²SCAN+rVV10": 1.845, "r²SCAN": 1.607, "PBEsol": 1.517, "LDA": 1.748, "one-shot HSE06": 1.523, "HSE06": 1.523}, {"member": "monoclinic (P2₁/c), (-101)", "r²SCAN+rVV10": 1.653, "r²SCAN": 1.458, "PBEsol": 1.339, "LDA": 1.521, "one-shot HSE06": 1.353, "HSE06": 1.353}, {"member": "monoclinic (P2₁/c), (011)", "note": "Its cut leaves two unlike faces.", "r²SCAN+rVV10": 1.949, "r²SCAN": 1.728, "PBEsol": 1.638, "LDA": 1.876, "one-shot HSE06": 1.626, "HSE06": 1.626}, {"member": "monoclinic (P2₁/c), (101)", "r²SCAN+rVV10": 1.912, "r²SCAN": 1.681, "PBEsol": 1.599, "LDA": 1.858, "one-shot HSE06": 1.557, "HSE06": 1.558}, {"member": "monoclinic (P2₁/c), (110)", "note": "Its cut leaves two unlike faces.", "r²SCAN+rVV10": 1.909, "r²SCAN": 1.69, "PBEsol": 1.595, "LDA": 1.825, "one-shot HSE06": 1.59, "HSE06": 1.588}, {"member": "non-polar orthorhombic (Pbcn), (011)", "note": "A film that we count as having left this phase is 0.13 J/m² lower in r²SCAN+rVV10. ZrO2's free Pbcn crystal isn't quite a minimum in r²SCAN+rVV10. Any faces with which it leaves its phase are passed over, so its faces needn't be those that it has at other thicknesses.", "r²SCAN+rVV10": 1.943, "r²SCAN": 1.717, "PBEsol": 1.595, "LDA": 1.84, "one-shot HSE06": 1.589, "HSE06": 1.587}, {"member": "non-polar orthorhombic (Pbcn), (101)", "note": "A film that we count as having left this phase is 0.09 J/m² lower in r²SCAN+rVV10. ZrO2's free Pbcn crystal isn't quite a minimum in r²SCAN+rVV10. ", "r²SCAN+rVV10": 1.774, "r²SCAN": 1.578, "PBEsol": 1.459, "LDA": 1.657, "one-shot HSE06": 1.519, "HSE06": 1.513}, {"member": "polar orthorhombic (Pca2₁), (011)", "note": "A film that we count as having left this phase is 0.09 J/m² lower in r²SCAN+rVV10. Its faces have over 11 μC/cm² of uncancelled charge."}, {"member": "polar orthorhombic (Pca2₁), (101)", "note": "A film that we count as having left this phase is 0.06 J/m² lower in r²SCAN+rVV10. Its faces have over 11 μC/cm² of uncancelled charge."}, {"member": "polar orthorhombic (Pca2₁), (110)", "note": "Its cut leaves two unlike faces.", "r²SCAN+rVV10": 1.975, "r²SCAN": 1.743, "PBEsol": 1.637, "LDA": 1.865, "one-shot HSE06": 1.63, "HSE06": 1.628}, {"member": "tetragonal (P4₂/nmc), (100)", "note": "A film that we count as having left this phase is 0.12 J/m² lower in r²SCAN+rVV10. Any faces with which it leaves its phase are passed over, so its faces needn't be those that it has at other thicknesses.", "r²SCAN+rVV10": 1.849, "r²SCAN": 1.619, "PBEsol": 1.514, "LDA": 1.741, "one-shot HSE06": 1.527, "HSE06": 1.524}, {"member": "tetragonal (P4₂/nmc), (112)", "note": "It keeps its phase only while its symmetry is held.", "r²SCAN+rVV10": 1.979, "r²SCAN": 1.75, "PBEsol": 1.641, "LDA": 1.864, "one-shot HSE06": 1.652, "HSE06": 1.649, "PBEsol in Quantum ESPRESSO": 1.656}], "agreement": {"margin": 0.02, "all methods": {"on_each_member's_sign": {"agree": 13, "disagree": 0}, "on_each_pair's_order": {"agree": 58, "disagree": 5, "too_close_to_tell": 15}}, "r²SCAN against r²SCAN+rVV10": {"on_each_member's_sign": {"agree": 13, "disagree": 0}, "on_each_pair's_order": {"agree": 66, "disagree": 1, "too_close_to_tell": 11}, "mean_difference": -0.228, "mean_absolute_difference_as_percent_of_the_mean_size": 12.2, "mean_absolute_difference_in_changes_between_members_as_percent_of_their_mean_size": 18.6}, "PBEsol against r²SCAN+rVV10": {"on_each_member's_sign": {"agree": 13, "disagree": 0}, "on_each_pair's_order": {"agree": 63, "disagree": 1, "too_close_to_tell": 14}, "mean_difference": -0.332, "mean_absolute_difference_as_percent_of_the_mean_size": 17.7, "mean_absolute_difference_in_changes_between_members_as_percent_of_their_mean_size": 18.9}, "LDA against r²SCAN+rVV10": {"on_each_member's_sign": {"agree": 13, "disagree": 0}, "on_each_pair's_order": {"agree": 61, "disagree": 1, "too_close_to_tell": 16}, "mean_difference": -0.1, "mean_absolute_difference_as_percent_of_the_mean_size": 5.4, "mean_absolute_difference_in_changes_between_members_as_percent_of_their_mean_size": 23.1}, "one-shot HSE06 against r²SCAN+rVV10": {"on_each_member's_sign": {"agree": 13, "disagree": 0}, "on_each_pair's_order": {"agree": 63, "disagree": 2, "too_close_to_tell": 13}, "mean_difference": -0.334, "mean_absolute_difference_as_percent_of_the_mean_size": 17.9, "mean_absolute_difference_in_changes_between_members_as_percent_of_their_mean_size": 36.6}, "HSE06 against r²SCAN+rVV10": {"on_each_member's_sign": {"agree": 10, "disagree": 0}, "on_each_pair's_order": {"agree": 37, "disagree": 0, "too_close_to_tell": 8}, "mean_difference": -0.324, "mean_absolute_difference_as_percent_of_the_mean_size": 17.2, "mean_absolute_difference_in_changes_between_members_as_percent_of_their_mean_size": 27.0}}}, {"quantity": "the film's energy over the compound's usual crystal, in meV per cation", "methods_and_checks": ["Single points, in VASP unless another code is named, on r²SCAN+rVV10 structures that the learned potential PET-MAD searched, at 0 K with static nuclei. One-shot HSE06 is HSE06's energy and levels on r²SCAN+rVV10's orbitals, without self-consistency. r²SCAN+rVV10's bare surface energies, as means over Wulff shapes, against 17 measured on oxides, nearly all by calorimetry on powders: 28% off on average (our mark is 25%), and 7 are too large in size; the changes between them are 79% off (mark 50%), and 37 of 49 go the right way. This missed our marks. The measurements disagree too: monoclinic ZrO2 has 3.45 J/m² by its heat of solution (Radha et al., 2009), and 1.93 by that of adsorbing water (Drazin and Castro, 2015). r²SCAN+rVV10's shifts of the outer atoms, against 18 from diffraction on TiO2, Al2O3, MgO and ZnO: 64% off on average (our mark is 40%), and 12 are too large in size; 16 of 18 have the right sign. This missed our marks. A search with twice the effort, from another seed, found a lower form, by over 0.02 J/m², in 0 of 40 bare films that keep their phase. The largest gain was 0.00 J/m², or 0% of their mean surface energy. The records give the forms so found, but a film with no such start may have missed as much."], "members": [{"member": "antipolar orthorhombic (Pbca), (011)", "note": "It was cut through a plane of cations, which left at least one face grooved or stepped, with its outer plane only partly filled. Its layers here are equal groups of cations in order of their heights as cut, and one may span two planes.", "r²SCAN+rVV10": 847.6, "r²SCAN": 746.9, "PBEsol": 706.6, "LDA": 811.8, "one-shot HSE06": 702.3}, {"member": "antipolar orthorhombic (Pbca), (201)", "note": "A film that we count as having left this phase is 0.03 J/m² lower in r²SCAN+rVV10.", "r²SCAN+rVV10": 857.4, "r²SCAN": 764.6, "PBEsol": 720.9, "LDA": 820.0, "one-shot HSE06": 733.7}, {"member": "antipolar orthorhombic (Pbca), (210)", "note": "A film that we count as having left this phase is 0.09 J/m² lower in r²SCAN+rVV10. It was cut through a plane of cations, which left at least one face grooved or stepped, with its outer plane only partly filled. Its layers here are equal groups of cations in order of their heights as cut, and one may span two planes.", "r²SCAN+rVV10": 922.7, "r²SCAN": 824.0, "PBEsol": 769.4, "LDA": 868.1, "one-shot HSE06": 772.4}, {"member": "cubic (Fm-3m), (110)", "note": "It keeps its phase only while its symmetry is held.", "r²SCAN+rVV10": 978.7, "r²SCAN": 899.7, "PBEsol": 834.2, "LDA": 891.1, "one-shot HSE06": 868.0, "HSE06": 863.8}, {"member": "monoclinic (P2₁/c), (-101)", "r²SCAN+rVV10": 730.0, "r²SCAN": 643.8, "PBEsol": 591.2, "LDA": 671.9, "one-shot HSE06": 597.7, "HSE06": 597.3}, {"member": "monoclinic (P2₁/c), (011)", "note": "Its cut leaves two unlike faces.", "r²SCAN+rVV10": 923.0, "r²SCAN": 818.4, "PBEsol": 775.7, "LDA": 888.1, "one-shot HSE06": 770.1, "HSE06": 769.9}, {"member": "monoclinic (P2₁/c), (101)", "r²SCAN+rVV10": 990.7, "r²SCAN": 871.3, "PBEsol": 828.8, "LDA": 962.9, "one-shot HSE06": 806.9, "HSE06": 807.4}, {"member": "monoclinic (P2₁/c), (110)", "note": "Its cut leaves two unlike faces.", "r²SCAN+rVV10": 918.5, "r²SCAN": 812.9, "PBEsol": 767.4, "LDA": 877.7, "one-shot HSE06": 764.7, "HSE06": 764.0}, {"member": "non-polar orthorhombic (Pbcn), (011)", "note": "A film that we count as having left this phase is 0.13 J/m² lower in r²SCAN+rVV10. ZrO2's free Pbcn crystal isn't quite a minimum in r²SCAN+rVV10. Any faces with which it leaves its phase are passed over, so its faces needn't be those that it has at other thicknesses.", "r²SCAN+rVV10": 1074.5, "r²SCAN": 949.7, "PBEsol": 924.8, "LDA": 1081.0, "one-shot HSE06": 870.6, "HSE06": 873.4}, {"member": "non-polar orthorhombic (Pbcn), (101)", "note": "A film that we count as having left this phase is 0.09 J/m² lower in r²SCAN+rVV10. ZrO2's free Pbcn crystal isn't quite a minimum in r²SCAN+rVV10. ", "r²SCAN+rVV10": 1040.5, "r²SCAN": 924.5, "PBEsol": 897.9, "LDA": 1037.1, "one-shot HSE06": 877.3, "HSE06": 878.1}, {"member": "polar orthorhombic (Pca2₁), (011)", "note": "A film that we count as having left this phase is 0.09 J/m² lower in r²SCAN+rVV10. Its faces have over 11 μC/cm² of uncancelled charge.", "r²SCAN+rVV10": 949.9, "r²SCAN": 854.8, "PBEsol": 809.0, "LDA": 905.0, "one-shot HSE06": 817.6, "HSE06": 816.7}, {"member": "polar orthorhombic (Pca2₁), (101)", "note": "A film that we count as having left this phase is 0.06 J/m² lower in r²SCAN+rVV10. Its faces have over 11 μC/cm² of uncancelled charge.", "r²SCAN+rVV10": 968.6, "r²SCAN": 876.7, "PBEsol": 826.6, "LDA": 922.1, "one-shot HSE06": 840.1, "HSE06": 839.3}, {"member": "polar orthorhombic (Pca2₁), (110)", "note": "Its cut leaves two unlike faces.", "r²SCAN+rVV10": 951.3, "r²SCAN": 858.4, "PBEsol": 811.8, "LDA": 905.2, "one-shot HSE06": 818.6, "HSE06": 818.1}, {"member": "tetragonal (P4₂/nmc), (100)", "note": "A film that we count as having left this phase is 0.12 J/m² lower in r²SCAN+rVV10. Any faces with which it leaves its phase are passed over, so its faces needn't be those that it has at other thicknesses.", "r²SCAN+rVV10": 924.5, "r²SCAN": 835.7, "PBEsol": 785.8, "LDA": 867.7, "one-shot HSE06": 809.9, "HSE06": 807.3}, {"member": "tetragonal (P4₂/nmc), (112)", "note": "It keeps its phase only while its symmetry is held.", "r²SCAN+rVV10": 974.3, "r²SCAN": 887.7, "PBEsol": 836.3, "LDA": 915.3, "one-shot HSE06": 859.2, "HSE06": 856.7}], "agreement": {"margin": 3.0, "all methods": {"on_each_member's_sign": {"agree": 15, "disagree": 0}, "on_each_pair's_order": {"agree": 85, "disagree": 15, "too_close_to_tell": 5}}, "r²SCAN against r²SCAN+rVV10": {"on_each_member's_sign": {"agree": 15, "disagree": 0}, "on_each_pair's_order": {"agree": 98, "disagree": 3, "too_close_to_tell": 4}, "mean_difference": -98.9, "mean_absolute_difference_as_percent_of_the_mean_size": 10.6, "mean_absolute_difference_in_changes_between_members_as_percent_of_their_mean_size": 16.7}, "PBEsol against r²SCAN+rVV10": {"on_each_member's_sign": {"agree": 15, "disagree": 0}, "on_each_pair's_order": {"agree": 96, "disagree": 2, "too_close_to_tell": 7}, "mean_difference": -144.0, "mean_absolute_difference_as_percent_of_the_mean_size": 15.4, "mean_absolute_difference_in_changes_between_members_as_percent_of_their_mean_size": 8.6}, "LDA against r²SCAN+rVV10": {"on_each_member's_sign": {"agree": 15, "disagree": 0}, "on_each_pair's_order": {"agree": 93, "disagree": 7, "too_close_to_tell": 5}, "mean_difference": -41.8, "mean_absolute_difference_as_percent_of_the_mean_size": 4.6, "mean_absolute_difference_in_changes_between_members_as_percent_of_their_mean_size": 27.6}, "one-shot HSE06 against r²SCAN+rVV10": {"on_each_member's_sign": {"agree": 15, "disagree": 0}, "on_each_pair's_order": {"agree": 93, "disagree": 6, "too_close_to_tell": 6}, "mean_difference": -143.0, "mean_absolute_difference_as_percent_of_the_mean_size": 15.3, "mean_absolute_difference_in_changes_between_members_as_percent_of_their_mean_size": 32.7}, "HSE06 against r²SCAN+rVV10": {"on_each_member's_sign": {"agree": 12, "disagree": 0}, "on_each_pair's_order": {"agree": 57, "disagree": 6, "too_close_to_tell": 3}, "mean_difference": -144.0, "mean_absolute_difference_as_percent_of_the_mean_size": 15.2, "mean_absolute_difference_in_changes_between_members_as_percent_of_their_mean_size": 35.7}}}, {"quantity": "the film's gap, in eV", "methods_and_checks": ["Single points, in VASP unless another code is named, on r²SCAN+rVV10 structures that the learned potential PET-MAD searched, at 0 K with static nuclei. One-shot HSE06 is HSE06's energy and levels on r²SCAN+rVV10's orbitals, without self-consistency. The crystals' ionisation energies in HSE06, one-shot or self-consistent, against 9 from photoemission on oxides and GaN: 7% off on average (our mark is 10%), and 3 are too large in size; the changes between them are 71% off (mark 50%), and 24 of 27 go the right way. This missed our marks. A search with twice the effort, from another seed, found a lower form, by over 0.02 J/m², in 0 of 40 bare films that keep their phase. The largest gain was 0.00 J/m², or 0% of their mean surface energy. The records give the forms so found, but a film with no such start may have missed as much. One-shot gaps are wider than self-consistent ones by 10% in TiO2, 32% in CeO2, and within 5% of them in our other compounds that had both."], "members": [{"member": "antipolar orthorhombic (Pbca), (011)", "note": "It was cut through a plane of cations, which left at least one face grooved or stepped, with its outer plane only partly filled. Its layers here are equal groups of cations in order of their heights as cut, and one may span two planes.", "r²SCAN+rVV10": 3.8, "one-shot HSE06": 5.01}, {"member": "antipolar orthorhombic (Pbca), (201)", "note": "A film that we count as having left this phase is 0.03 J/m² lower in r²SCAN+rVV10.", "r²SCAN+rVV10": 3.68, "one-shot HSE06": 4.84}, {"member": "antipolar orthorhombic (Pbca), (210)", "note": "A film that we count as having left this phase is 0.09 J/m² lower in r²SCAN+rVV10. It was cut through a plane of cations, which left at least one face grooved or stepped, with its outer plane only partly filled. Its layers here are equal groups of cations in order of their heights as cut, and one may span two planes.", "r²SCAN+rVV10": 4.01, "one-shot HSE06": 5.23}, {"member": "cubic (Fm-3m), (110)", "note": "It keeps its phase only while its symmetry is held.", "r²SCAN+rVV10": 3.23, "one-shot HSE06": 4.4, "HSE06": 4.22}, {"member": "monoclinic (P2₁/c), (-101)", "r²SCAN+rVV10": 4.23, "one-shot HSE06": 5.43, "HSE06": 5.33}, {"member": "monoclinic (P2₁/c), (011)", "note": "Its cut leaves two unlike faces.", "r²SCAN+rVV10": 3.98, "one-shot HSE06": 5.18, "HSE06": 5.06}, {"member": "monoclinic (P2₁/c), (101)", "r²SCAN+rVV10": 4.43, "one-shot HSE06": 5.65, "HSE06": 5.55}, {"member": "monoclinic (P2₁/c), (110)", "note": "Its cut leaves two unlike faces.", "r²SCAN+rVV10": 3.8, "one-shot HSE06": 4.93, "HSE06": 4.79}, {"member": "non-polar orthorhombic (Pbcn), (011)", "note": "A film that we count as having left this phase is 0.13 J/m² lower in r²SCAN+rVV10. ZrO2's free Pbcn crystal isn't quite a minimum in r²SCAN+rVV10. Any faces with which it leaves its phase are passed over, so its faces needn't be those that it has at other thicknesses.", "r²SCAN+rVV10": 4.5, "one-shot HSE06": 5.73, "HSE06": 5.59}, {"member": "non-polar orthorhombic (Pbcn), (101)", "note": "A film that we count as having left this phase is 0.09 J/m² lower in r²SCAN+rVV10. ZrO2's free Pbcn crystal isn't quite a minimum in r²SCAN+rVV10. ", "r²SCAN+rVV10": 3.65, "one-shot HSE06": 4.78, "HSE06": 4.62}, {"member": "polar orthorhombic (Pca2₁), (011)", "note": "A film that we count as having left this phase is 0.09 J/m² lower in r²SCAN+rVV10. Its faces have over 11 μC/cm² of uncancelled charge.", "r²SCAN+rVV10": 3.03, "one-shot HSE06": 4.15, "HSE06": 3.92}, {"member": "polar orthorhombic (Pca2₁), (101)", "note": "A film that we count as having left this phase is 0.06 J/m² lower in r²SCAN+rVV10. Its faces have over 11 μC/cm² of uncancelled charge.", "r²SCAN+rVV10": 3.44, "one-shot HSE06": 4.63, "HSE06": 4.48}, {"member": "polar orthorhombic (Pca2₁), (110)", "note": "Its cut leaves two unlike faces.", "r²SCAN+rVV10": 3.54, "one-shot HSE06": 4.75, "HSE06": 4.62}, {"member": "tetragonal (P4₂/nmc), (100)", "note": "A film that we count as having left this phase is 0.12 J/m² lower in r²SCAN+rVV10. Any faces with which it leaves its phase are passed over, so its faces needn't be those that it has at other thicknesses.", "r²SCAN+rVV10": 3.59, "one-shot HSE06": 4.74, "HSE06": 4.61}, {"member": "tetragonal (P4₂/nmc), (112)", "note": "It keeps its phase only while its symmetry is held.", "r²SCAN+rVV10": 3.81, "one-shot HSE06": 4.99, "HSE06": 4.85}], "agreement": {"margin": 0.05, "all methods": {"on_each_member's_sign": {"agree": 15, "disagree": 0}, "on_each_pair's_order": {"agree": 96, "disagree": 0, "too_close_to_tell": 9}}, "one-shot HSE06 against r²SCAN+rVV10": {"on_each_member's_sign": {"agree": 15, "disagree": 0}, "on_each_pair's_order": {"agree": 97, "disagree": 0, "too_close_to_tell": 8}, "mean_difference": 1.18, "mean_absolute_difference_as_percent_of_the_mean_size": 31.2, "mean_absolute_difference_in_changes_between_members_as_percent_of_their_mean_size": 8.9}, "HSE06 against r²SCAN+rVV10": {"on_each_member's_sign": {"agree": 12, "disagree": 0}, "on_each_pair's_order": {"agree": 61, "disagree": 0, "too_close_to_tell": 5}, "mean_difference": 1.03, "mean_absolute_difference_as_percent_of_the_mean_size": 27.4, "mean_absolute_difference_in_changes_between_members_as_percent_of_their_mean_size": 14.2}}}, {"quantity": "the crystal's ionisation energy through the film's faces, as their mean, in eV", "methods_and_checks": ["Single points, in VASP unless another code is named, on r²SCAN+rVV10 structures that the learned potential PET-MAD searched, at 0 K with static nuclei. One-shot HSE06 is HSE06's energy and levels on r²SCAN+rVV10's orbitals, without self-consistency. The crystals' ionisation energies in HSE06, one-shot or self-consistent, against 9 from photoemission on oxides and GaN: 7% off on average (our mark is 10%), and 3 are too large in size; the changes between them are 71% off (mark 50%), and 24 of 27 go the right way. This missed our marks. A search with twice the effort, from another seed, found a lower form, by over 0.02 J/m², in 0 of 40 bare films that keep their phase. The largest gain was 0.00 J/m², or 0% of their mean surface energy. The records give the forms so found, but a film with no such start may have missed as much. One-shot gaps are wider than self-consistent ones by 10% in TiO2, 32% in CeO2, and within 5% of them in our other compounds that had both."], "members": [{"member": "antipolar orthorhombic (Pbca), (011)", "note": "It was cut through a plane of cations, which left at least one face grooved or stepped, with its outer plane only partly filled. Its layers here are equal groups of cations in order of their heights as cut, and one may span two planes.", "r²SCAN+rVV10": 7.08, "one-shot HSE06": 7.83}, {"member": "antipolar orthorhombic (Pbca), (201)", "note": "A film that we count as having left this phase is 0.03 J/m² lower in r²SCAN+rVV10.", "r²SCAN+rVV10": 6.83, "one-shot HSE06": 7.59}, {"member": "antipolar orthorhombic (Pbca), (210)", "note": "A film that we count as having left this phase is 0.09 J/m² lower in r²SCAN+rVV10. It was cut through a plane of cations, which left at least one face grooved or stepped, with its outer plane only partly filled. Its layers here are equal groups of cations in order of their heights as cut, and one may span two planes.", "r²SCAN+rVV10": 6.64, "one-shot HSE06": 7.39}, {"member": "cubic (Fm-3m), (110)", "note": "It keeps its phase only while its symmetry is held.", "r²SCAN+rVV10": 5.62, "one-shot HSE06": 6.32, "HSE06": 6.25}, {"member": "monoclinic (P2₁/c), (-101)", "r²SCAN+rVV10": 6.92, "one-shot HSE06": 7.66, "HSE06": 7.59}, {"member": "monoclinic (P2₁/c), (011)", "note": "Its cut leaves two unlike faces.", "r²SCAN+rVV10": 6.53, "one-shot HSE06": 7.26, "HSE06": 7.19}, {"member": "monoclinic (P2₁/c), (101)", "r²SCAN+rVV10": 6.46, "one-shot HSE06": 7.19, "HSE06": 7.13}, {"member": "monoclinic (P2₁/c), (110)", "note": "Its cut leaves two unlike faces.", "r²SCAN+rVV10": 6.15, "one-shot HSE06": 6.88, "HSE06": 6.81}, {"member": "non-polar orthorhombic (Pbcn), (011)", "note": "A film that we count as having left this phase is 0.13 J/m² lower in r²SCAN+rVV10. ZrO2's free Pbcn crystal isn't quite a minimum in r²SCAN+rVV10. Any faces with which it leaves its phase are passed over, so its faces needn't be those that it has at other thicknesses.", "r²SCAN+rVV10": 6.65, "one-shot HSE06": 7.4, "HSE06": 7.37}, {"member": "non-polar orthorhombic (Pbcn), (101)", "note": "A film that we count as having left this phase is 0.09 J/m² lower in r²SCAN+rVV10. ZrO2's free Pbcn crystal isn't quite a minimum in r²SCAN+rVV10. ", "r²SCAN+rVV10": 6.37, "one-shot HSE06": 7.11, "HSE06": 7.06}, {"member": "polar orthorhombic (Pca2₁), (011)", "note": "A film that we count as having left this phase is 0.09 J/m² lower in r²SCAN+rVV10. Its faces have over 11 μC/cm² of uncancelled charge."}, {"member": "polar orthorhombic (Pca2₁), (101)", "note": "A film that we count as having left this phase is 0.06 J/m² lower in r²SCAN+rVV10. Its faces have over 11 μC/cm² of uncancelled charge."}, {"member": "polar orthorhombic (Pca2₁), (110)", "note": "Its cut leaves two unlike faces.", "r²SCAN+rVV10": 6.17, "one-shot HSE06": 6.91, "HSE06": 6.85}, {"member": "tetragonal (P4₂/nmc), (100)", "note": "A film that we count as having left this phase is 0.12 J/m² lower in r²SCAN+rVV10. Any faces with which it leaves its phase are passed over, so its faces needn't be those that it has at other thicknesses.", "r²SCAN+rVV10": 6.06, "one-shot HSE06": 6.78, "HSE06": 6.71}, {"member": "tetragonal (P4₂/nmc), (112)", "note": "It keeps its phase only while its symmetry is held.", "r²SCAN+rVV10": 6.54, "one-shot HSE06": 7.26, "HSE06": 7.2}], "agreement": {"margin": 0.05, "all methods": {"on_each_member's_sign": {"agree": 13, "disagree": 0}, "on_each_pair's_order": {"agree": 75, "disagree": 0, "too_close_to_tell": 3}}, "one-shot HSE06 against r²SCAN+rVV10": {"on_each_member's_sign": {"agree": 13, "disagree": 0}, "on_each_pair's_order": {"agree": 75, "disagree": 0, "too_close_to_tell": 3}, "mean_difference": 0.735, "mean_absolute_difference_as_percent_of_the_mean_size": 11.4, "mean_absolute_difference_in_changes_between_members_as_percent_of_their_mean_size": 4.0}, "HSE06 against r²SCAN+rVV10": {"on_each_member's_sign": {"agree": 10, "disagree": 0}, "on_each_pair's_order": {"agree": 43, "disagree": 0, "too_close_to_tell": 2}, "mean_difference": 0.669, "mean_absolute_difference_as_percent_of_the_mean_size": 10.5, "mean_absolute_difference_in_changes_between_members_as_percent_of_their_mean_size": 6.5}}}, {"quantity": "the mean surface stress, in N/m", "methods_and_checks": ["Single points, in VASP unless another code is named, on r²SCAN+rVV10 structures that the learned potential PET-MAD searched, at 0 K with static nuclei. One-shot HSE06 is HSE06's energy and levels on r²SCAN+rVV10's orbitals, without self-consistency. It hasn't been checked against measurements. A search with twice the effort, from another seed, found a lower form, by over 0.02 J/m², in 0 of 40 bare films that keep their phase. The largest gain was 0.00 J/m², or 0% of their mean surface energy. The records give the forms so found, but a film with no such start may have missed as much."], "members": [{"member": "antipolar orthorhombic (Pbca), (011)", "note": "It was cut through a plane of cations, which left at least one face grooved or stepped, with its outer plane only partly filled. Its layers here are equal groups of cations in order of their heights as cut, and one may span two planes.", "r²SCAN+rVV10": 1.53}, {"member": "antipolar orthorhombic (Pbca), (201)", "note": "A film that we count as having left this phase is 0.03 J/m² lower in r²SCAN+rVV10.", "r²SCAN+rVV10": 2.37}, {"member": "antipolar orthorhombic (Pbca), (210)", "note": "A film that we count as having left this phase is 0.09 J/m² lower in r²SCAN+rVV10. It was cut through a plane of cations, which left at least one face grooved or stepped, with its outer plane only partly filled. Its layers here are equal groups of cations in order of their heights as cut, and one may span two planes.", "r²SCAN+rVV10": -0.1}, {"member": "cubic (Fm-3m), (110)", "note": "It keeps its phase only while its symmetry is held.", "r²SCAN+rVV10": 2.07}, {"member": "monoclinic (P2₁/c), (-101)", "r²SCAN+rVV10": -0.88}, {"member": "monoclinic (P2₁/c), (011)", "note": "Its cut leaves two unlike faces.", "r²SCAN+rVV10": 1.69}, {"member": "monoclinic (P2₁/c), (101)", "r²SCAN+rVV10": 1.04}, {"member": "monoclinic (P2₁/c), (110)", "note": "Its cut leaves two unlike faces.", "r²SCAN+rVV10": 1.82}, {"member": "non-polar orthorhombic (Pbcn), (011)", "note": "A film that we count as having left this phase is 0.13 J/m² lower in r²SCAN+rVV10. ZrO2's free Pbcn crystal isn't quite a minimum in r²SCAN+rVV10. Any faces with which it leaves its phase are passed over, so its faces needn't be those that it has at other thicknesses.", "r²SCAN+rVV10": -0.03}, {"member": "non-polar orthorhombic (Pbcn), (101)", "note": "A film that we count as having left this phase is 0.09 J/m² lower in r²SCAN+rVV10. ZrO2's free Pbcn crystal isn't quite a minimum in r²SCAN+rVV10. ", "r²SCAN+rVV10": 3.53}, {"member": "polar orthorhombic (Pca2₁), (011)", "note": "A film that we count as having left this phase is 0.09 J/m² lower in r²SCAN+rVV10. Its faces have over 11 μC/cm² of uncancelled charge."}, {"member": "polar orthorhombic (Pca2₁), (101)", "note": "A film that we count as having left this phase is 0.06 J/m² lower in r²SCAN+rVV10. Its faces have over 11 μC/cm² of uncancelled charge."}, {"member": "polar orthorhombic (Pca2₁), (110)", "note": "Its cut leaves two unlike faces.", "r²SCAN+rVV10": 0.85}, {"member": "tetragonal (P4₂/nmc), (100)", "note": "A film that we count as having left this phase is 0.12 J/m² lower in r²SCAN+rVV10. Any faces with which it leaves its phase are passed over, so its faces needn't be those that it has at other thicknesses.", "r²SCAN+rVV10": 3.14}, {"member": "tetragonal (P4₂/nmc), (112)", "note": "It keeps its phase only while its symmetry is held.", "r²SCAN+rVV10": 1.97}]}, {"quantity": "the vacuum's level beside the polarisation's negative face, over that beside its positive one, in eV", "methods_and_checks": ["Single points, in VASP unless another code is named, on r²SCAN+rVV10 structures that the learned potential PET-MAD searched, at 0 K with static nuclei. One-shot HSE06 is HSE06's energy and levels on r²SCAN+rVV10's orbitals, without self-consistency. It hasn't been checked against measurements. A search with twice the effort, from another seed, found a lower form, by over 0.02 J/m², in 0 of 40 bare films that keep their phase. The largest gain was 0.00 J/m², or 0% of their mean surface energy. The records give the forms so found, but a film with no such start may have missed as much."], "members": [{"member": "polar orthorhombic (Pca2₁), (011)", "note": "A film that we count as having left this phase is 0.09 J/m² lower in r²SCAN+rVV10. Its faces have over 11 μC/cm² of uncancelled charge.", "r²SCAN+rVV10": 1.31, "r²SCAN": 1.32, "PBEsol": 1.2, "LDA": 1.21}, {"member": "polar orthorhombic (Pca2₁), (101)", "note": "A film that we count as having left this phase is 0.06 J/m² lower in r²SCAN+rVV10. Its faces have over 11 μC/cm² of uncancelled charge.", "r²SCAN+rVV10": 1.39, "r²SCAN": 1.39, "PBEsol": 1.28, "LDA": 1.29}], "agreement": {"margin": 0.05, "all methods": {"on_each_member's_sign": {"agree": 2, "disagree": 0}, "on_each_pair's_order": {"agree": 1, "disagree": 0}}, "r²SCAN against r²SCAN+rVV10": {"on_each_member's_sign": {"agree": 2, "disagree": 0}, "on_each_pair's_order": {"agree": 1, "disagree": 0}, "mean_difference": 0.005, "mean_absolute_difference_as_percent_of_the_mean_size": 0.4, "mean_absolute_difference_in_changes_between_members_as_percent_of_their_mean_size": 12.5}, "PBEsol against r²SCAN+rVV10": {"on_each_member's_sign": {"agree": 2, "disagree": 0}, "on_each_pair's_order": {"agree": 1, "disagree": 0}, "mean_difference": -0.11, "mean_absolute_difference_as_percent_of_the_mean_size": 8.1, "mean_absolute_difference_in_changes_between_members_as_percent_of_their_mean_size": 0.0}, "LDA against r²SCAN+rVV10": {"on_each_member's_sign": {"agree": 2, "disagree": 0}, "on_each_pair's_order": {"agree": 1, "disagree": 0}, "mean_difference": -0.1, "mean_absolute_difference_as_percent_of_the_mean_size": 7.4, "mean_absolute_difference_in_changes_between_members_as_percent_of_their_mean_size": 0.0}}}, {"quantity": "the polar shift in the film's middle, as a percentage of the crystal's", "methods_and_checks": ["Single points, in VASP unless another code is named, on r²SCAN+rVV10 structures that the learned potential PET-MAD searched, at 0 K with static nuclei. One-shot HSE06 is HSE06's energy and levels on r²SCAN+rVV10's orbitals, without self-consistency. It hasn't been checked against measurements. A search with twice the effort, from another seed, found a lower form, by over 0.02 J/m², in 0 of 40 bare films that keep their phase. The largest gain was 0.00 J/m², or 0% of their mean surface energy. The records give the forms so found, but a film with no such start may have missed as much."], "members": [{"member": "polar orthorhombic (Pca2₁), (011)", "note": "A film that we count as having left this phase is 0.09 J/m² lower in r²SCAN+rVV10. Its faces have over 11 μC/cm² of uncancelled charge.", "r²SCAN+rVV10": 80.0}, {"member": "polar orthorhombic (Pca2₁), (101)", "note": "A film that we count as having left this phase is 0.06 J/m² lower in r²SCAN+rVV10. Its faces have over 11 μC/cm² of uncancelled charge.", "r²SCAN+rVV10": 69.0}, {"member": "polar orthorhombic (Pca2₁), (110)", "note": "Its cut leaves two unlike faces.", "r²SCAN+rVV10": 93.0}]}]}